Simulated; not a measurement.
{"formula": "RbAuBr2Cl2", "space_group": "C2/c", "property": "lattice thermal conductivity", "of": {"temperature_K": 300}, "method": {"name": "the phonons' Boltzmann equation with three-phonon, four-phonon and isotope scattering, and wave-like tunnelling between branches, on forces from r²SCAN+rVV10", "program": "The DFT code, phono3py 4.13 and FourPhonon 1.3, with our own scripts for the force constants", "known_error": "In our test of r²SCAN near 300 K on 7 crystals with such strongly damped phonons, it was typically a factor of 1.4 from the measured value, and mostly too low."}, "notes": ["Br and Cl are ordered here on sites with like surroundings, over which a real sample may mix them at random. The conductivity is the ordered model's. Scattering by disorder is left out, so the disordered alloy's may be several times lower, above all where it mixes unlike masses.", "The conductivity is a mean over directions, for the perfect lattice as it is at 0 K, whether or not that survives to this temperature.", "The force constants were fitted to the forces in 118 randomly displaced supercells, with Born charges found by perturbation theory with r²SCAN.", "The strongest bonds set the cubic forces' share, which says little of a loosely held atom.", "The carriers' medians are weighted by the heat that each mode carries, and that of the free path needn't be the product of the other two. These medians follow whichever modes still carry the heat, so more scattering can raise them.", "Branches are counted from the lowest at each wavevector.", "The phonons' mesh has 770 wavevectors, and a listed mode's share of the heat is that of all its equivalent wavevectors together. The modes nearest Γ also stand for the longer waves that the mesh misses, so their shares, and those of the lowest frequencies, depend on the mesh. The four-phonon rates are sampled at random, so the lifetime and share of a mode that is scattered mostly that way can be far off.", "Tunnelling between branches is in the conductivity, and is left out of the shares of the heat and of the medians.", "Wavevectors q are in the reciprocal axes of the conventional cell.", "The values leave out spin–orbit coupling.", "The remaining notes are on the crystal's structure and ground state.", "In our tests on compounds of Rh, Ir, Pd, Pt or Au with oxygen or a halogen, the gap in r²SCAN+rVV10 was typically 30 to 50% narrower than HSE06's, which may itself be too wide."], "caution": "Some of these results are doubtful; see the notes after them.", "structure": {"cell": {"a": 12.636, "b": 5.881, "c": 9.867, "beta": 103}, "sites": [["Rb", "4e", 0, 0.22, 0.25], ["Au", "4c", 0.25, 0.25, 0], ["Br", "8f", 0.23, 0.0715, 0.6517], ["Cl", "8f", 0.0639, 0.2735, 0.9317]], "relaxed_in": "r²SCAN+rVV10", "starting_structure": "a calculated one, made by putting other elements into a structure from the Materials Project or the Crystallography Open Database and relaxing it with the learned potential PET-OMat"}, "values": {"conductivity_W_per_m_K": 0.42, "conductivity_by_axis_W_per_m_K": {"a": 0.48, "b": 0.42, "c": 0.38}, "isotopically_pure_conductivity_W_per_m_K": 0.42, "conductivity_in_100_nm_grains_W_per_m_K": 0.38, "conductivity_by_axis_within_one_100_nm_grain_W_per_m_K": {"a": 0.43, "b": 0.39, "c": 0.33}, "frequency_below_which_heat_is_carried_in_100_nm_grains_cm-1": {"50%": 23, "90%": 57}, "percent_of_heat_by_the_lowest_three_branches_in_100_nm_grains": 68, "lattice_thermal_diffusivity_mm2_per_s": 0.32, "isochoric_heat_capacity_MJ_per_m3_K": 1.33, "heat_carriers": {"median_free_path_nm": 6.0, "median_speed_km_per_s": 1.2, "median_lifetime_ps": 4.6, "percent_of_heat_capacity_that_carries_half_the_heat": 1.2}, "frequency_below_which_heat_is_carried_cm-1": {"50%": 21, "90%": 54}, "percent_of_heat_by_frequency_cm-1": {"0 to 10": 14, "10 to 20": 33, "20 to 30": 25, "30 to 40": 10, "40 to 50": 7, "50 to 60": 4, "60 to 70": 3, "over 70": 5}, "percent_of_heat_by_branch": {"1": 25, "2": 25, "3": 22, "4": 7, "5": 4, "6": 2, "7 to 36": 15}, "modes_that_carry_the_most_heat": [{"branch": 1, "at": "q = (0, 0, 1/7)", "equivalent_wavevectors": 2, "frequency_cm-1": 5, "speed_km_per_s": 1.4, "lifetime_ps": 84, "percent_of_heat": 2.9}, {"branch": 3, "at": "q = (0, 0, 1/7)", "equivalent_wavevectors": 2, "frequency_cm-1": 11, "speed_km_per_s": 2.2, "lifetime_ps": 28, "percent_of_heat": 2.3}, {"branch": 3, "at": "q = (0, 1/11, 1/7)", "equivalent_wavevectors": 4, "frequency_cm-1": 18, "speed_km_per_s": 2.4, "lifetime_ps": 9.1, "percent_of_heat": 1.7}, {"branch": 1, "at": "q = (1/5, 0, 0)", "equivalent_wavevectors": 2, "frequency_cm-1": 5, "speed_km_per_s": 1.1, "lifetime_ps": 71, "percent_of_heat": 1.7}, {"branch": 3, "at": "q = (1/5, 0, 0)", "equivalent_wavevectors": 2, "frequency_cm-1": 13, "speed_km_per_s": 2.3, "lifetime_ps": 15, "percent_of_heat": 1.6}, {"branch": 3, "at": "q = (1/5, 1/11, −1/7)", "equivalent_wavevectors": 4, "frequency_cm-1": 20, "speed_km_per_s": 2.4, "lifetime_ps": 8.6, "percent_of_heat": 1.5}, {"branch": 3, "at": "q = (0, 1/11, 0)", "equivalent_wavevectors": 2, "frequency_cm-1": 11, "speed_km_per_s": 2.0, "lifetime_ps": 19, "percent_of_heat": 1.5}, {"branch": 3, "at": "q = (1/5, 1/11, 0)", "equivalent_wavevectors": 4, "frequency_cm-1": 16, "speed_km_per_s": 2.0, "lifetime_ps": 11, "percent_of_heat": 1.5}], "heat_capacity_weighted_anharmonic_linewidth_percent_of_frequency": 7.2, "cubic_forces_at_classical_thermal_displacements_percent_of_harmonic": 21, "four_phonon_percent_of_heat_carrying_phonons_scattering": 16, "tunnelling_percent_of_conductivity": 30}, "ground_state": {"method": "r²SCAN+rVV10", "program": "dft", "energy_above_hull_meV_per_atom": 0, "magnetic_order": "none"}, "notes_on_the_results": {"notes": ["The conductivity would be 14% higher without four-phonon scattering, and unchanged in the relaxation-time approximation.", "Our own correction for the longest sound waves, which phono3py's mesh samples poorly, gives 8% of the conductivity.", "The grains' walls are taken to scatter every phonon. The conductivity in grains includes 0.13 W/(m K) of tunnelling, which was calculated again with the walls' scattering added to the modes' widths. The values by axis within one grain include tunnelling.", "Tunnelling isn't calculated again for the mean values without four-phonon scattering and with one isotope of each element, but is held at 0.13 W/(m K).", "By the fitted force constants, the lowest optical mode at Γ is 30 cm⁻¹, moving the atoms mostly along a, with 47% of its kinetic energy on Au, 33% on Br and 17% on Cl; and the lowest mode of the waves that double the cell, at q = (0, 0, 1/2), is 17 cm⁻¹, moving the atoms mostly along a, with 36% of its kinetic energy on Au, 31% on Br, 18% on Rb and 15% on Cl. Under 40 cm⁻¹ the fit can be off by tens of cm⁻¹, and can hide a weak instability. A mode can be low because its atoms are heavy, so these shares needn't show which atom is held most loosely.", "At 300 K its phonons are strongly damped. Heat then also shifts their frequencies, which is left out, and can change the value by a third or more.", "A separate calculation of its harmonic spectrum, by frozen waves, found no imaginary mode at its own wavevectors."]}, "run_times": {"this_property": ["Drawing of randomly displaced supercells: 1 s on 4 vCPUs (Intel Xeon).", "r²SCAN+rVV10 single point, 122 runs: from 8 s (36 atoms, 6 k-points) to 69 s (60 atoms, 12 k-points) on 16 vCPUs (Intel Xeon), summing to 42 min.", "r²SCAN DFPT permittivity and Born charges with their ground state (12 atoms, 50 k-points, further k-points of its own for the field's response): 17 s on 16 vCPUs (Intel Xeon).", "phono3py and FourPhonon, phonon Boltzmann transport with three-phonon scattering and randomly sampled four-phonon processes, after a fit of force constants to given forces (12 atoms, 770 three-phonon q-points): 6.2 min on 16 vCPUs (Intel Xeon).", "Together these used 13 vCPU-hours."]}}